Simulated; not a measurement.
{"formula": "CrNi5As", "space_group": "P4/mmm", "property": "optical response and colour of a metal", "method": {"name": "r²SCAN", "program": "dft", "known_error": "In our tests on 21 metals, its reflectance near 633 nm missed the measured one by 4 percentage points in the median, but by 19 to 28 in copper, TiN and AuAl₂, and in an earlier test by 38 in VN."}, "notes": ["The spectrum is that of independent particles, without local fields or spin–orbit coupling. The free electrons' damping isn't calculated, but taken as 0.1 eV. The transitions between bands are smeared by 0.1 eV, and their lifetimes, which would smooth peaks and dips, are left out.", "A reflectance is a flat surface's at normal incidence, and the colour is that of its mirror reflection in daylight. They and ε are means over polarisations. The film is free-standing and has that mean ε, and the sunlight is AM1.5G. The sphere is far smaller than the wavelength, and a value for a range is a mean over photon energy.", "These are the figures of the magnetic order that is given, and can change much with that order. The plasma energy and colour can be far off if the moments are false.", "The lowest plasmon is taken as the first energy at which ε₁ rises through zero with an ε₂ under 2, or under 5 if that zero is sharp. The strongest peak of energy loss can lie far higher. Over 8 eV ε₁ often grazes zero, so the plasmon can be many eV wide, and another zero could have counted. Its energy hasn't been tested against measurement.", "The remaining notes are on the crystal's structure and ground state.", "r²SCAN puts the magnetic metals Cr, Fe and Co too low in energy beside many of their compounds, so one that has been made can seem unstable, most of all where that element is among its competing phases.", "r²SCAN can give a metal moments that are too large, or that the real one lacks, and can choose the wrong order."], "values": {"unscreened_plasma_energy_of_free_electrons_eV": 3.14, "least_unscreened_plasma_energy_over_polarisations_eV": 3.08, "polarisation_of_plasmon_and_onset": "none, as they are those of the mean ε", "lowest_plasmon_eV": 13.86, "interband_onset_eV": null, "reflectance_percent": {"450 nm": 59, "550 nm": 62, "633 nm": 65, "650 nm": 65}, "permittivity_at_633_nm": {"ε1": -7.6, "ε2": 29}, "interband_ε2": {"0.5 eV": 68, "0.75 eV": 45, "1 eV": 42, "1.25 eV": 42, "1.5 eV": 47, "2 eV": 28, "3 eV": 14, "5 eV": 7.4}, "plasmonic_quality_−ε1/ε2_at_633_nm": 0.26, "colour_CIELAB": {"L*": 83, "a*": 2, "b*": 3, "C*": 4}, "sunlight_absorbed_by_an_opaque_piece_percent": 37, "daylight_through_a_10_nm_film_percent": 18, "width_of_hyperbolic_range_eV": 0.0, "absorption_of_a_small_sphere_in_water_um2_per_um3": {"400 to 700 nm": 13, "700 to 1350 nm": 3.3}, "mean_interband_ε2_from_800_to_2500_nm": 46}, "structure": {"cell": {"a": 3.592, "c": 6.491}, "sites": [["Cr", "1a", 0, 0, 0], ["Ni", "1c", 0.5, 0.5, 0], ["Ni", "4i", 0, 0.5, 0.2707], ["As", "1d", 0.5, 0.5, 0.5]], "relaxed_in": "r²SCAN", "starting_structure": "a calculated one from the Alexandria database"}, "ground_state": {"method": "r²SCAN", "program": "dft", "energy_above_hull_meV_per_atom": 82, "magnetic_order": "ferromagnetic"}, "notes_on_the_results": {"notes": ["The free electrons' plasma energy is 3.14 eV (3.1 across c and 3.3 along c). The mean ε₁ first rises through zero at 0.71 eV, but with an ε₂ of 50 that is too damped to count as a plasmon. The lowest zero that is sharp, or has little loss, is the plasmon at 13.86 eV.", "The mean ε₂ of the transitions between bands is already over 1 at 0.3 eV, the lowest energy that is looked at, so no onset is given. A clear window, in which it stays under 1 just above the plasmon, is looked for only where the plasmon lies under 5 eV.", "The absorption of a small sphere of it in water has no strong, clear peak between 0.5 and 5 eV, but rises to 71 μm² per μm³ by 5 eV. The sphere's plasmon needs ε₁ near −3.5 and a small ε₂.", "From 1.48 eV to 1.54 eV, ε₁ is negative for one polarisation and positive for another. But to count as hyperbolic it has to be larger in size than ε₂ in both, and no such range is 0.05 eV wide. Within that stretch it comes nearest at 1.52 eV, where ε is 2.1 + 48i across c and −2.0 + 45i along c."]}, "run_times": {"this_property": ["r²SCAN single point with independent-particle optics (7 atoms, 1,024 k-points, 120 bands, k·p interpolation between the k-points, spin-polarised): 3.3 min on 4 vCPUs (AMD EPYC)."]}}